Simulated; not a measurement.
{"formula": "MoMn4Ga", "space_group": "F-43m", "property": "plasma frequency and Fermi velocity", "method": {"name": "r²SCAN", "program": "The DFT code and BoltzTraP2 26.3.1", "known_error": "In our tests on 28 metals, its plasma frequencies missed the measured ones by 13% in the median and were mostly too high, most of all in the magnets Fe and FeSn, at 1.7 and 2.6 times the measured."}, "notes": ["BoltzTraP2 interpolated the bands from 320 irreducible k-points. The sums over the Fermi surface are at 300 K, without spin–orbit coupling, averaged over magnetic domains. The plasma frequency is Drude's, unscreened. All electrons are taken to have one mean free path λ, which isn't calculated. Correlations that make electrons heavier are left out.", "These are the figures of the magnetic order that is given, and can change much with that order.", "The remaining notes are on the crystal's structure and ground state.", "r²SCAN can give a metal moments that are too large, or that the real one lacks, and can choose the wrong order."], "caution": "The crystal's structure or ground state is in some doubt; see the notes after the results.", "values": {"plasma_frequency_eV": 2.67, "rms_fermi_velocity_1e5_m_per_s": 1.94, "resistivity_times_mean_free_path_1e-16_ohm_m2": 14.4}, "structure": {"cell": {"a": 6.763}, "sites": [["Mo", "4a", 0, 0, 0], ["Mn", "16e", 0.6239, 0.6239, 0.6239], ["Ga", "4c", 0.25, 0.25, 0.25]], "relaxed_in": "r²SCAN", "starting_structure": "a calculated one from the Alexandria database"}, "ground_state": {"method": "r²SCAN", "program": "dft", "energy_above_hull_meV_per_atom": 254, "magnetic_order": "antiferromagnetic"}, "notes_on_the_results": {"notes": ["On their own k-mesh, these sums have 0.94 states per eV and atom at the Fermi level.", "The remaining notes are on the crystal's structure and ground state.", "In its magnetic order, a distortion strains the crystal by up to 0.7% and shifts atoms by up to 0.04 Å, which is averaged out in the structure that is given."]}, "run_times": {"this_property": ["r²SCAN single point with band energies, 5 runs (12 atoms, 864 k-points, spin-polarised): from 23 s (bands at 60 k-points) to 1.8 min (bands at 320 k-points) on 16 vCPUs, summing to 5.8 min.", "BoltzTraP2, band interpolation and Boltzmann transport, 3 runs (12 atoms, 14 bands): from 4 s (60 irreducible k-points) to 7 s (320 irreducible k-points) on 4 vCPUs (AMD EPYC), summing to 16 s.", "Together these used 94 vCPU-minutes."]}}